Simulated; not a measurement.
{"formula": "Sr2MgAu4Al3", "space_group": "P-4m2", "property": "Mössbauer parameters", "of": {"nucleus": "197Au"}, "method": {"name": "r²SCAN", "program": "dft", "known_error": "Those of linear gold(I) were 11 to 38% too small, and those of square-planar gold(III) up to 1.9 mm/s off, most of all where the measured one is near zero."}, "notes": ["Spin–orbit coupling is left out, which can move the gradients at and beside Au. In our tests it moved some heavy elements' by next to nothing, and Bi's in Bi₂Se₃ by over half.", "The line was fitted to shifts from −1.47 to +2.45 mm/s, so one outside that range may be further off."], "structure": {"cell": {"a": 4.567, "c": 10.482}, "sites": [["Sr", "2g", 0, 0.5, 0.2577], ["Mg", "1a", 0, 0, 0], ["Au", "1c", 0.5, 0.5, 0.5], ["Au", "1d", 0, 0, 0.5], ["Au", "2g", 0, 0.5, 0.8645], ["Al", "1b", 0.5, 0.5, 0], ["Al", "2g", 0, 0.5, 0.6205]], "relaxed_in": "r²SCAN", "starting_structure": "a calculated one from the Alexandria database"}, "values": {"sites": {"Au1": {"isomer_shift_mm_per_s": null, "quadrupole_splitting_mm_per_s": 0.76, "Vzz_1e21_V_per_m2": 7.19, "asymmetry": 0, "Vzz_axis": "along c"}, "Au2": {"isomer_shift_mm_per_s": null, "quadrupole_splitting_mm_per_s": 0.6, "Vzz_1e21_V_per_m2": 5.62, "asymmetry": 0, "Vzz_axis": "along c"}, "Au3": {"isomer_shift_mm_per_s": null, "quadrupole_splitting_mm_per_s": 2.0, "Vzz_1e21_V_per_m2": 18.4, "asymmetry": 0.38, "Vzz_axis": "at right angles to c"}}}, "ground_state": {"method": "r²SCAN", "program": "dft", "energy_above_hull_meV_per_atom": 12, "magnetic_order": "none"}, "notes_on_the_results": {"notes": ["The parameters are for atoms at rest. Velocities are for the γ ray of 77.3 keV. The splitting has the sign of eQVzz, for the ground level's tabulated quadrupole moment Q of +547 mb (Stone, IAEA, INDC(NDS)-0833, 2021). A site's number counts its element's sites in the structure's order.", "At Au1 the isomer shift comes out as +4.79 mm/s.", "At Au2 the isomer shift comes out as +4.72 mm/s.", "At Au3 the isomer shift comes out as +5.83 mm/s.", "By Löwdin's projections in the DFT code, Au1's d orbitals hold 9.62 electrons, and dxy + dx²−y² − (dxz + dyz)/2 − dz² is −0.01, with z along the axis of Vzz; Au2's d orbitals hold 9.62 electrons, and dxy + dx²−y² − (dxz + dyz)/2 − dz² is −0.01, with z along the axis of Vzz; Au3's d orbitals hold 9.65 electrons, and dxy + dx²−y² − (dxz + dyz)/2 − dz² is −0.05, with z along the axis of Vzz. These counts move charge from anions to cations, so they compare only between sites with like neighbours, and to about 0.03 electron. A positive imbalance makes Vzz more positive, but uneven p orbitals, which aren't counted, often outweigh it.", "The isomer shift is against a source in Pt, from the density at the nucleus by a straight line that is fitted to the measured shifts of 12 sites. It misses those by nearly a fifth of their range, so the shift isn't given as a value."]}, "run_times": {"this_property": ["r²SCAN single point with electric field gradients (10 atoms, 1,800 k-points): 2.3 min on 4 vCPUs (Intel Xeon).", "r²SCAN single point with electric field gradients on a coarser k-mesh as a check (10 atoms, 864 k-points): 36 s on 4 vCPUs (Intel Xeon).", "r²SCAN single point (10 atoms, 384 k-points): 35 s on 4 vCPUs (AMD EPYC).", "Together these used 14 vCPU-minutes."]}}